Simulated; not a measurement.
{"formula": "Cs2PaNpS4", "space_group": "P2/m", "property": "Mössbauer parameters", "of": {"nucleus": "237Np"}, "method": {"name": "r²SCAN+rVV10", "program": "dft", "known_error": "In our tests its isomer shifts missed 6 measured ones by 6 mm/s on average, of a range of 92."}, "notes": ["The parameters are for atoms at rest. They are calculated with harder PAW data than usual. Velocities are for the γ ray of 59.54 keV. The coupling is eQVzz, for the ground level's tabulated quadrupole moment Q of +3886 mb (Stone, IAEA, INDC(NDS)-0833, 2021).", "The isomer shift is against NpAl₂, from the density at the nucleus by a straight line that is fitted to the measured shifts of 6 sites. So few sites, of which only one is in a metal, make the known error itself unsure. The one of Np(VI) was missed by 16 mm/s when it was left out of the fit. We haven't compared this nucleus's calculated couplings with measured ones.", "Spin–orbit coupling is left out, which can move the gradients at and beside Pa and Np. In our tests it moved some heavy elements' by next to nothing, and Bi's in Bi₂Se₃ by over half.", "The gradients are those of the magnetic state, whose order, uneven filling of the orbitals or slight distortion can give a site a gradient or an asymmetry that the structure's symmetry forbids.", "The remaining notes are on the crystal's structure and ground state.", "Few compounds of Pa have been made, so a missing competing phase is likelier than usual.", "A partly filled 5f shell has several states in r²SCAN, and a calculation can end in one that is up to 0.1 eV per atom above the lowest, with another gap and another ranking of the magnetic orders.", "The ground state's moments on protactinium and neptunium are the spins alone, without the orbital moments that spin–orbit coupling brings. The real moments on protactinium and neptunium, and their order, may be quite different, or they may vanish.", "r²SCAN puts the filled 5f levels of protactinium and neptunium too high and the empty ones too low, which can close a gap.", "r²SCAN+rVV10 can give a metal moments that are too large, or that the real one lacks, and can choose the wrong order."], "caution": "The crystal's structure or ground state is in some doubt; see the notes after the results.", "values": {"sites": {"Np": {"isomer_shift_mm_per_s": 23, "quadrupole_coupling_mm_per_s": null}}}, "structure": {"cell": {"a": 7.121, "b": 4.072, "c": 8.432, "beta": 105.94}, "sites": [["Cs", "1a", 0, 0, 0], ["Cs", "1e", 0.5, 0.5, 0], ["Pa", "1f", 0, 0.5, 0.5], ["Np", "1g", 0.5, 0, 0.5], ["S", "2m", 0.2249, 0, 0.6875], ["S", "2n", 0.2622, 0.5, 0.3116]], "relaxed_in": "r²SCAN+rVV10", "starting_structure": "a calculated one from the Alexandria database"}, "ground_state": {"method": "r²SCAN+rVV10", "program": "dft", "energy_above_hull_meV_per_atom": 16, "magnetic_order": "antiferromagnetic", "kind_of_order_is_decided_in_this_method": false}, "notes_on_the_results": {"notes": ["At Np the calculation gives a quadrupole coupling eQVzz of +22.96 mm/s, from Vzz = +11.7 at 49° to its shortest bond (to S) and η = 0.55, with Vzz in 10²¹ V/m².", "No quadrupole coupling is given as a value, since the f shell may be partly filled, and this calculation can't be relied on for which of its orbitals are filled.", "No hyperfine field is given, since at Np it usually comes mostly from the 5f electrons' orbital moment, which needs spin–orbit coupling.", "The remaining notes are on the crystal's structure and ground state.", "The magnetic order is undecided, since the lowest states are too close to rank with confidence."]}, "run_times": {"this_property": ["r²SCAN+rVV10 single point with electric field gradients (16 atoms, 420 k-points, spin-polarised, 800 eV cutoff): 11 min on 32 vCPUs (Intel Xeon).", "r²SCAN+rVV10 single point with electric field gradients (16 atoms, 192 k-points, spin-polarised, 800 eV cutoff): 13 min on 16 vCPUs (Intel Xeon).", "Together these used 9.1 vCPU-hours."]}}